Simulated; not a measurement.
{"formula": "C5H7N3O3", "space_group": "P2_1/c", "property": "orbital make-up of the electronic states", "method": {"name": "r²SCAN+rVV10, with Löwdin's projections of the states", "program": "our DFT code", "known_error": "In our tests on 61 crystals, our DFT code and VASP agreed within 0.05 eV on a centre and 1 point on a share nine times in ten, but another choice of orbitals often changes a share by 10 to 60% of itself, and typically moves a centre by 0.1 eV, or by 0.3 for an early metal's d and 0.7 for a metal's p."}, "notes": ["Our DFT code projects the states on free atoms' orbitals, made orthogonal by Löwdin's method, and our own script averages over energy, so counts and shares are approximate.", "A shell's centre is the mean energy of the middle 80% of its filled states, over all its element's atoms, and its marks are the means around their 10% and 90% points. Its count includes its share of the bonds, so a formally empty shell has one too.", "Energies are from the valence-band top, and states are counted down to −12 eV. A shell may have gaps between its marks, so its centre is a mean and needn't be a level. Weight in a distant band can pull a mark far out, and the centre too.", "The shares of the highest filled and the lowest empty state are means over any states that are degenerate with them. Those within 0.3 eV can differ, since a flatter band nearby can outweigh that state.", "The rest of the states lies in shells that aren't named, such as most elements' outer s, or in no orbital, as between the atoms.", "The remaining notes are on the crystal's structure and ground state.", "In a crystal of molecules, the gap in r²SCAN+rVV10 was typically 35 to 45% narrower than by G₀W₀ in our tests."], "caution": "Some of these results are doubtful; see the notes after them.", "structure": {"cell": {"a": 9.192, "b": 6.729, "c": 10.547, "beta": 94.64}, "sites": [["C", "4e", 0.1317, 0.1143, 0.145], ["C", "4e", 0.1972, 0.0378, 0.2612], ["C", "4e", 0.2261, 0.1702, 0.0511], ["C", "4e", 0.3455, 0.0291, 0.2805], ["C", "4e", 0.3736, 0.1569, 0.0766], ["H", "4e", 0.0563, 0.7004, 0.456], ["H", "4e", 0.0804, 0.5914, 0.3096], ["H", "4e", 0.13, -0.0114, 0.3348], ["H", "4e", 0.1814, 0.2241, 0.9595], ["H", "4e", 0.4006, 0.5239, 0.8685], ["H", "4e", 0.4505, 0.1996, 0.0089], ["H", "4e", 0.4561, 0.579, 0.29], ["O", "4e", 0.1123, 0.6252, 0.0943], ["O", "4e", 0.2735, 0.5449, 0.2465], ["O", "4e", 0.3435, 0.6555, 0.0674], ["N", "4e", 0.0121, 0.6313, 0.3761], ["N", "4e", 0.2435, 0.6098, 0.1345], ["N", "4e", 0.4318, 0.0895, 0.1902]], "relaxed_in": "r²SCAN+rVV10", "starting_structure": "a measured one from the Crystallography Open Database"}, "values": {"filled_shells": {"C 2p": {"electrons_per_atom": 2.8, "centre_eV": -5.16, "lower_mark_eV": -10.0, "upper_mark_eV": -1.2}, "H 1s": {"electrons_per_atom": 0.6, "centre_eV": -6.75, "lower_mark_eV": -10.7, "upper_mark_eV": -3.8}, "O 2p": {"electrons_per_atom": 4.5, "centre_eV": -3.2, "lower_mark_eV": -8.4, "upper_mark_eV": -0.6}, "N 2p": {"electrons_per_atom": 3.2, "centre_eV": -6.29, "lower_mark_eV": -10.1, "upper_mark_eV": -1.0}}, "shares_within_0.3_eV_of_the_valence_band_top_percent": {"N 2p": 53, "C 2p": 34, "O 2p": 12, "the rest": 1}, "shares_within_0.3_eV_of_the_conduction_band_bottom_percent": {"O 2p": 34, "N 2p": 31, "C 2p": 29, "H 1s": 1, "the rest": 6}, "shares_of_the_highest_filled_state_percent": {"N 2p": 58, "C 2p": 39, "O 2p": 2, "the rest": 1}, "shares_of_the_lowest_empty_state_percent": {"C 2p": 36, "N 2p": 29, "O 2p": 27, "H 1s": 1, "the rest": 7}}, "ground_state": {"method": "r²SCAN+rVV10", "program": "our DFT code", "energy_above_hull_meV_per_atom": 359, "magnetic_order": "none"}, "notes_on_the_results": {"notes": ["What a shell has below the lowest energy that is counted, as in the 2s bands of N, O and F, is left out, so its count can be short. That limit may run through a band here, so the marks and centres of H 1s and N 2p may depend on it.", "The remaining notes are on the crystal's structure and ground state.", "Its volume ends 5% smaller than in the measured structure from which it began. The calculation leaves out thermal and zero-point expansion."]}, "run_times": {"this_property": ["Our DFT code, r²SCAN+rVV10 single point with density of states (72 atoms, 36 k-points, 324-point k-mesh for the density of states): 3.2 min on 16 vCPUs (Intel Xeon)."]}}